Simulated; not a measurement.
{"formula": "LiF", "space_group": "Fm-3m", "property": "sound speeds, the Debye temperature, and rough estimates of the thermal conductivity", "method": {"name": "Christoffel's equation for sound, starting from the crystal as relaxed in r²SCAN", "program": "dft", "run_in": "r²SCAN", "by_quantity": ["Debye temperature, longitudinal speed of sound, transverse speed of sound: r²SCAN, from the elastic constants"], "in_general": "The elastic constants, from strained cells in the ground state's own method, give the speeds and the Debye temperature. Cahill's model gives the conductivity of a glass, and Slack's formula a rough one for the crystal, with no scattering calculated and the anharmonicity guessed from Poisson's ratio. In our test on 51 measured crystals, with r²SCAN's elastic constants, Slack's was typically off by a factor of 2.6, either way. The ground state's own program gives the stresses. Our own scripts fit the elastic constants to them, and apply the published formulas."}, "structure": {"cell": {"a": 3.99}, "sites": [["Li", "4a", 0, 0, 0], ["F", "4b", 0.5, 0.5, 0.5]], "relaxed_in": "r²SCAN", "starting_structure": "a measured one from the Crystallography Open Database"}, "values": {"longitudinal_sound_speed_of_a_polycrystal_in_km/s": 7.55, "shear_sound_speed_of_a_polycrystal_in_km/s": 4.62, "Debye_mean_of_the_sound_speeds_in_km/s": 5.08, "highest_sound_speed_in_any_direction_in_km/s": 7.85, "lowest_sound_speed_in_any_direction_in_km/s": 4.12, "acoustic_impedance_of_a_polycrystal_in_MRayl": 20.5, "Debye_temperature_from_the_elastic_constants_in_K": 759, "least_lattice_thermal_conductivity_at_300_K_by_Cahill's_model_in_W/(m_K)": 1.69, "lattice_thermal_conductivity_at_300_K_by_Slack's_formula_in_W/(m_K)": 46.7}, "notes_on_the_results": {"notes": ["Sound, from the elastic constants by the DFT code's r²SCAN: in a polycrystal 7.55 km/s lengthwise and 4.62 in shear, from a bulk modulus of 77.6 GPa, a shear modulus of 57.8 GPa and a density of 2.71 g/cm³. Its acoustic impedance is 20.5 MRayl.", "The three waves' speeds in km/s are 7.16, 4.98 and 4.98 along a. Over all directions they range from 4.12 to 7.85.", "Debye temperature: 759 K, from a mean speed of 5.08 km/s, which is over the single crystal's directions and weights the slowest waves most.", "Cahill's model gives 1.69 W/(m K) at 300 K for the conductivity that its lattice would have as a glass, which is roughly the least that it could have.", "Slack's formula gives 47 W/(m K) at 300 K, for 2 atoms in the primitive cell and a Grüneisen parameter of 1.29, which is only guessed from Poisson's ratio, 0.20. No scattering of phonons was calculated."]}, "run_times": {"this_calculation": ["r²SCAN relaxation in a fixed cell for the elastic constants, 2 runs (2 atoms, 10×10×10 k-mesh, 1 step): 2 to 4 s each on 4 vCPUs (Intel Xeon)."]}}